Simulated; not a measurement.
{"material": "amorphous Hf₀.₆Sc₀.₄O₁.₈ on monolayer WSe₂", "family": "amorphous insulators on monolayer channels", "design": {"channel": "WSe2", "host": "Hf", "guest": "Sc", "share": 0.4, "nitrogen": 0}, "what": "one cell of amorphous Hf₀.₆Sc₀.₄O₁.₈", "formula": "Hf21Sc14O63", "method": "Quenched from the melt with the learned potential PET-MAD, which also gave the vibrations, and relaxed with its cell in r²SCAN (our DFT code). The gap with vibrations is from one snapshot, so its difference from the gap at rest is noisy. A gap is at Γ. It passes over one filled level for every 20 anions, and up to as many empty ones that are spread over fewer than ten atoms. The optical permittivity is from r²SCAN in VASP.", "check_against_measurements": {"summary": "This method failed its check, against 20 barriers for holes by photoemission on MoS₂ and WS₂ of one or more layers. A change of insulator was 1.31 eV off (root mean square), where 0.5 was allowed and predicting no change gives 1.28. The values were 1.0 eV off, and the worst, one each of TiO₂ and ZnO, 2.5 eV. Three changes of channel on silica were 0.95 eV off, against 0.57. Six conduction edges by internal photoemission were from 0.4 eV too low to 1.4 eV too high. These figures are from before hydrogen was tethered to the anions in the melt. The channel's gap, which the barrier for electrons subtracts, is unchecked, as are the density, the permittivity and the bonds.", "properties": {}}, "caveats": ["By our own rule, a cell is partly crystallised if its cations' strongest Bragg peak is over half a perfect crystal's. Glassy ones have 0.15 to 0.4 of it, and some lie between.", "The hybrid's gaps of these glasses can miss those of real films by about 2 eV either way. Silica's is 9.9 eV against a measured 8.9 (Afanas'ev and Stesmans, 2000)."], "quench_ps": 13.8, "partly_crystallised": false, "density_g_cm3": 6.975, "optical_permittivity_zz": 4.083, "gap_ev": {"r2scan": 4.497, "hse06": 5.663, "dielectric_dependent_pbe0": 6.38, "dielectric_dependent_pbe0_with_vibrations": 6.226}, "cations": {"Hf": {"anions_around": 6.095, "median_bond_angstrom": 2.095}, "Sc": {"anions_around": 6.0, "median_bond_angstrom": 2.131}}, "largest_force_left_ev_angstrom": 0.042, "structure_from_learned_potential": {"lattice_angstrom": [[10.885, 0.0, 0.0], [0.0, 10.885, 0.0], [0.0, 0.0, 10.885]], "sites_fractional": [["O", 0.9409, 0.0069, 0.3854], ["Sc", 0.9468, 0.4778, 0.0244], ["O", 0.7852, 0.1972, 0.4043], ["O", 0.1773, 0.5276, 0.3611], ["Hf", 0.6418, 0.7422, 0.0259], ["Sc", 0.6013, 0.4478, 0.2259], ["O", 0.9573, 0.6038, 0.1689], ["Sc", 0.7267, 0.3223, 0.918], ["O", 0.7542, 0.4697, 0.6197], ["O", 0.3019, 0.6172, 0.7692], ["Hf", 0.6084, 0.4495, 0.5117], ["O", 0.9472, 0.5917, 0.4309], ["O", 0.0815, 0.5751, 0.9401], ["O", 0.7596, 0.7285, 0.8872], ["O", 0.6141, 0.7007, 0.6569], ["Hf", 0.0879, 0.7159, 0.0891], ["Hf", 0.6979, 0.5809, 0.7852], ["Hf", 0.6141, 0.1586, 0.4784], ["O", 0.6524, 0.0499, 0.6277], ["Hf", 0.7505, 0.0554, 0.7882], ["O", 0.5913, 0.3255, 0.374], ["O", 0.1673, 0.7584, 0.2647], ["Sc", 0.1113, 0.6803, 0.4648], ["Hf", 0.9619, 0.1843, 0.4501], ["O", 0.9744, 0.8079, 0.9755], ["O", 0.2662, 0.6185, 0.1071], ["O", 0.5451, 0.6253, 0.8962], ["O", 0.3738, 0.8483, 0.7483], ["O", 0.9036, 0.286, 0.0443], ["Sc", 0.6763, 0.8578, 0.5588], ["O", 0.6402, 0.5637, 0.372], ["O", 0.9957, 0.2545, 0.2706], ["Hf", 0.2907, 0.1744, 0.3469], ["O", 0.5545, 0.2829, 0.6056], ["O", 0.4684, 0.8017, 0.0144], ["O", 0.6003, 0.414, 0.8139], ["O", 0.2986, 0.3672, 0.702], ["O", 0.8913, 0.6389, 0.7107], ["O", 0.1729, 0.0789, 0.742], ["Sc", 0.0873, 0.9878, 0.6081], ["Hf", 0.181, 0.4578, 0.8181], ["Hf", 0.086, 0.2297, 0.0944], ["Hf", 0.9425, 0.4902, 0.6104], ["O", 0.8203, 0.2241, 0.7968], ["O", 0.0902, 0.8503, 0.7356], ["O", 0.6504, 0.2803, 0.1038], ["Sc", 0.357, 0.9235, 0.0986], ["O", 0.7789, 0.0688, 0.16], ["Hf", 0.7979, 0.926, 0.3011], ["Sc", 0.9116, 0.9682, 0.0438], ["O", 0.0658, 0.0506, 0.1216], ["O", 0.8088, 0.4846, 0.9071], ["O", 0.5943, 0.1712, 0.8801], ["O", 0.6659, 0.5895, 0.127], ["O", 0.0997, 0.4189, 0.1416], ["O", 0.1431, 0.1052, 0.4338], ["O", 0.02, 0.3831, 0.7409], ["Sc", 0.7841, 0.6434, 0.2816], ["Hf", 0.1026, 0.9391, 0.3061], ["O", 0.2277, 0.8105, 0.9825], ["O", 0.8205, 0.435, 0.2548], ["O", 0.5056, 0.0186, 0.1696], ["Hf", 0.2817, 0.4686, 0.5417], ["O", 0.2826, 0.9892, 0.2705], ["O", 0.3357, 0.0337, 0.9595], ["O", 0.7786, 0.7852, 0.4177], ["O", 0.2615, 0.2435, 0.176], ["Hf", 0.6168, 0.0949, 0.0559], ["Sc", 0.4688, 0.9346, 0.3515], ["O", 0.9633, 0.1243, 0.6224], ["O", 0.7058, 0.9665, 0.9535], ["O", 0.4435, 0.1095, 0.4218], ["O", 0.9961, 0.3645, 0.4789], ["O", 0.49, 0.8446, 0.5129], ["Sc", 0.4764, 0.2996, 0.7671], ["O", 0.4568, 0.5226, 0.5804], ["Hf", 0.3286, 0.648, 0.2866], ["O", 0.6477, 0.9862, 0.3924], ["Sc", 0.8096, 0.2552, 0.2133], ["O", 0.9661, 0.8575, 0.205], ["O", 0.4322, 0.7862, 0.2535], ["O", 0.298, 0.3275, 0.4373], ["O", 0.3315, 0.4571, 0.9451], ["O", 0.8129, 0.8973, 0.6944], ["Hf", 0.0074, 0.4537, 0.3076], ["Hf", 0.9242, 0.7951, 0.797], ["Sc", 0.0131, 0.1959, 0.7927], ["Hf", 0.2464, 0.9361, 0.837], ["O", 0.4199, 0.4899, 0.2327], ["Hf", 0.3659, 0.6551, 0.9362], ["O", 0.1162, 0.8608, 0.4756], ["O", 0.1259, 0.5529, 0.6129], ["O", 0.3088, 0.6662, 0.4832], ["O", 0.1317, 0.2904, 0.9245], ["Hf", 0.4282, 0.7181, 0.6306], ["O", 0.9316, 0.031, 0.8707], ["Sc", 0.2875, 0.4255, 0.1178], ["O", 0.7352, 0.8082, 0.1733]]}, "structure_after_r2scan": {"lattice_angstrom": [[10.712, 0.083, 0.142], [0.083, 11.2, 0.277], [0.142, 0.277, 10.695]], "sites_fractional": [["O", 0.9331, 0.0054, 0.393], ["Sc", 0.9244, 0.4846, 0.0396], ["O", 0.7835, 0.1954, 0.4055], ["O", 0.1793, 0.5253, 0.3496], ["Hf", 0.6433, 0.74, 0.03], ["Sc", 0.6111, 0.4458, 0.2285], ["O", 0.9587, 0.6097, 0.178], ["Sc", 0.7151, 0.325, 0.9088], ["O", 0.7511, 0.4632, 0.6233], ["O", 0.2994, 0.6123, 0.7602], ["Hf", 0.6058, 0.4324, 0.5212], ["O", 0.9406, 0.5819, 0.4262], ["O", 0.0505, 0.5979, 0.9236], ["O", 0.7594, 0.7297, 0.8824], ["O", 0.6063, 0.6969, 0.6534], ["Hf", 0.0814, 0.7284, 0.0978], ["Hf", 0.6935, 0.5822, 0.7837], ["Hf", 0.611, 0.1533, 0.4831], ["O", 0.669, 0.0344, 0.6313], ["Hf", 0.798, 0.0553, 0.7663], ["O", 0.5892, 0.3215, 0.3781], ["O", 0.1692, 0.7646, 0.2684], ["Sc", 0.1041, 0.6779, 0.4531], ["Hf", 0.9614, 0.179, 0.4518], ["O", 0.9653, 0.8205, 0.9821], ["O", 0.2605, 0.6269, 0.1033], ["O", 0.5438, 0.6232, 0.9092], ["O", 0.3818, 0.8172, 0.7692], ["O", 0.9122, 0.2911, 0.042], ["Sc", 0.6665, 0.8571, 0.5603], ["O", 0.6506, 0.5481, 0.3778], ["O", 0.0039, 0.2566, 0.2736], ["Hf", 0.2865, 0.1736, 0.349], ["O", 0.5505, 0.2679, 0.6151], ["O", 0.4694, 0.8048, 0.0125], ["O", 0.588, 0.4248, 0.8008], ["O", 0.287, 0.3711, 0.7004], ["O", 0.8815, 0.6285, 0.7033], ["O", 0.1744, 0.0628, 0.7141], ["Sc", 0.0502, 0.9571, 0.6215], ["Hf", 0.1778, 0.4667, 0.8184], ["Hf", 0.093, 0.2348, 0.0883], ["Hf", 0.9375, 0.4822, 0.6101], ["O", 0.8085, 0.226, 0.7958], ["O", 0.1074, 0.8312, 0.7503], ["O", 0.6569, 0.2809, 0.1076], ["Sc", 0.3574, 0.9285, 0.0923], ["O", 0.785, 0.0704, 0.1614], ["Hf", 0.7973, 0.9239, 0.2996], ["Sc", 0.9202, 0.9836, 0.0406], ["O", 0.0706, 0.0602, 0.1357], ["O", 0.7947, 0.4839, 0.9127], ["O", 0.5573, 0.2024, 0.9029], ["O", 0.6799, 0.5936, 0.1337], ["O", 0.0947, 0.423, 0.1283], ["O", 0.1373, 0.0962, 0.4324], ["O", 0.0182, 0.3852, 0.7486], ["Sc", 0.7855, 0.6466, 0.2918], ["Hf", 0.1026, 0.9442, 0.3112], ["O", 0.223, 0.8214, 0.9866], ["O", 0.8298, 0.4288, 0.2367], ["O", 0.5091, 0.0169, 0.1596], ["Hf", 0.2761, 0.4642, 0.5312], ["O", 0.2863, 0.9916, 0.2722], ["O", 0.331, 0.0326, 0.9456], ["O", 0.774, 0.7837, 0.4234], ["O", 0.2661, 0.2543, 0.1773], ["Hf", 0.6228, 0.1036, 0.05], ["Sc", 0.4664, 0.9385, 0.3478], ["O", 0.9477, 0.1204, 0.632], ["O", 0.7292, 0.9964, 0.939], ["O", 0.4427, 0.1087, 0.4204], ["O", 0.9911, 0.3558, 0.4836], ["O", 0.4794, 0.8479, 0.5171], ["Sc", 0.4623, 0.3069, 0.7787], ["O", 0.4518, 0.5172, 0.5703], ["Hf", 0.3343, 0.6544, 0.2786], ["O", 0.6463, 0.9855, 0.3963], ["Sc", 0.816, 0.2496, 0.2089], ["O", 0.9684, 0.8627, 0.2097], ["O", 0.4375, 0.791, 0.2549], ["O", 0.2831, 0.3183, 0.4413], ["O", 0.3198, 0.4684, 0.9466], ["O", 0.8755, 0.8936, 0.7], ["Hf", 0.0092, 0.4473, 0.3075], ["Hf", 0.9467, 0.7519, 0.8128], ["Sc", 0.048, 0.1993, 0.7816], ["Hf", 0.2514, 0.9333, 0.8263], ["O", 0.4276, 0.5001, 0.2299], ["Hf", 0.3644, 0.6711, 0.9267], ["O", 0.101, 0.8499, 0.4824], ["O", 0.1212, 0.5509, 0.6056], ["O", 0.3042, 0.6628, 0.4734], ["O", 0.1526, 0.2846, 0.9154], ["Hf", 0.4198, 0.7056, 0.6241], ["O", 0.9718, 0.0629, 0.8811], ["Sc", 0.286, 0.4365, 0.1259], ["O", 0.7322, 0.8128, 0.1731]]}, "run_times": ["r²SCAN and HSE06 on the channel in our DFT code, 2 runs (3 to 12 atoms): 24 to 45 s each on 16 vCPUs (AMD EPYC, Intel Xeon).", "melt, quench and vibrations of the glass with PET-MAD, 6 runs (98 atoms): 1,134 to 1,281 s each on 4 vCPUs (Intel Xeon).", "r²SCAN relaxation of the glass in our DFT code, 6 runs (98 atoms): 154 to 332 s each on 16 vCPUs (AMD EPYC, Intel Xeon).", "levels of the glass in our DFT code, once with HSE06 and twice with dielectric-dependent PBE0, 6 runs (98 atoms): 350 to 711 s each on 16 vCPUs (AMD EPYC, Intel Xeon).", "melt and quench of the film with PET-MAD, 16 runs (138 atoms): 1,735 to 2,803 s each on 4 vCPUs (AMD EPYC).", "relaxation of the sheet on the film with PET-MAD and D3, 16 runs (174 atoms): 469 to 743 s each on 4 vCPUs (AMD EPYC).", "r²SCAN+rVV10 relaxation of the stack in our DFT code, 16 runs (174 atoms): 105 to 289 s each on 16 vCPUs (AMD EPYC, Intel Xeon)."]}